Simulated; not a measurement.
{"formula": "CaFe3(CO3)4", "space_group": "R3", "property": "electric field gradients and quadrupole couplings", "method": {"name": "r²SCAN+U (U = 2.5 eV on Fe)", "program": "dft", "known_error": "In our tests on 74 crystals, none a known magnet or with a U, 83 quadrupole couplings lay typically 10% from the measured ones, but small ones can be far off, and in four salts with nearly degenerate d orbitals Fe's Mössbauer splittings were mostly 1.6 to 3 times too large."}, "notes": ["The gradients are for atoms at rest. Vzz is the tensor's principal value of largest size. A coupling is the size of eQVzz/h, for the isotope's tabulated quadrupole moment Q (Stone, IAEA, INDC(NDS)-0833, 2021). A site's number counts its element's sites in the structure's order.", "The gradients are those of the magnetic state, whose order, uneven filling of the orbitals or slight distortion can give a site a gradient or an asymmetry that the structure's symmetry forbids. Where it makes a site's atoms differ, the largest is given. An NQR line leaves out the hyperfine field of that order, which would split it.", "The remaining notes are on the crystal's structure and ground state.", "In our tests on oxides, the gap in r²SCAN with a U missed measured ones by 0.5 eV on average, and was about as often too wide as too narrow.", "r²SCAN+U can choose the wrong magnetic order, or give one to a crystal that really has none.", "With a U, an order of the d orbitals can distort a crystal far more than it really does."], "caution": "Some of these results are doubtful; see the notes after them.", "structure": {"cell": {"a": 9.598, "c": 7.982}, "sites": [["Ca", "3a", 0, 0, 0], ["Fe", "9b", 0.0066, 0.5422, 0.0175], ["C", "3a", 0, 0, 0.519], ["C", "9b", 0.1264, 0.3337, 0.8533], ["O", "9b", 0.0151, 0.6, 0.5403], ["O", "9b", 0.1288, 0.4531, 0.4991], ["O", "9b", 0.1346, 0.1331, 0.5192], ["O", "9b", 0.1405, 0.4733, 0.8568]], "relaxed_in": "r²SCAN+U (U = 2.5 eV on Fe)", "starting_structure": "a calculated one from the Alexandria database"}, "values": {"sites": {"Ca": {"Vzz_1e21_V_per_m2": -1.57, "asymmetry": 0.0, "isotope": "43Ca", "quadrupole_coupling_size_MHz": 1.55, "highest_NQR_line_MHz": 0.331}, "Fe": {"Vzz_1e21_V_per_m2": 19.1, "asymmetry": 0.18}, "C1": {"Vzz_1e21_V_per_m2": 2.93, "asymmetry": 0.0}, "C2": {"Vzz_1e21_V_per_m2": 3.0, "asymmetry": 0.07}, "O1": {"Vzz_1e21_V_per_m2": 12.1, "asymmetry": 0.86, "Vzz_axis": "towards a neighbouring C", "isotope": "17O", "quadrupole_coupling_size_MHz": 7.5, "highest_NQR_line_MHz": 2.03}, "O2": {"Vzz_1e21_V_per_m2": 12.4, "asymmetry": 0.81, "Vzz_axis": "towards a neighbouring C", "isotope": "17O", "quadrupole_coupling_size_MHz": 7.67, "highest_NQR_line_MHz": 2.09}, "O3": {"Vzz_1e21_V_per_m2": -12.6, "asymmetry": 0.98, "isotope": "17O", "quadrupole_coupling_size_MHz": 7.8, "highest_NQR_line_MHz": 2.07}, "O4": {"Vzz_1e21_V_per_m2": -12.8, "asymmetry": 0.93, "Vzz_axis": "at 89° to its shortest bond (to C)", "isotope": "17O", "quadrupole_coupling_size_MHz": 7.91, "highest_NQR_line_MHz": 2.12}}}, "ground_state": {"method": "r²SCAN+U", "program": "dft", "energy_above_hull_meV_per_atom": 18, "magnetic_order": "antiferromagnetic"}, "notes_on_the_results": {"notes": ["By Löwdin's projections, O2's p orbital along the axis of Vzz holds 1.45 electrons, and the two across it 1.75 each on average; O3's p orbital along the axis of Vzz holds 1.85 electrons, and the two across it 1.56 each on average; O4's p orbital along the axis of Vzz holds 1.84 electrons, and the two across it 1.55 each on average. These counts move charge from anions to cations, so they compare only between sites with like neighbours, and to about 0.03 electron. In our tests such counts followed large changes of a gradient, but not always those of about 10%.", "Where the asymmetry is near 1, Vzz's sign and axis say little.", "The remaining notes are on the crystal's structure and ground state.", "The crystal's relaxation began in space group R32 with 20 atoms in the primitive cell, and didn't keep that symmetry.", "The electrons with a U may settle in several states, and this is the lowest that a search found in this cell."]}, "run_times": {"this_property": ["r²SCAN+U single point with electric field gradients (40 atoms, 88 k-points, spin-polarised): 1.9 min on 16 vCPUs (AMD EPYC).", "r²SCAN+U single point (40 atoms, 88 k-points, spin-polarised): 3.0 min on 16 vCPUs (AMD EPYC).", "Together these used 78 vCPU-minutes."]}}